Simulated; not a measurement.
{"formula": "Ba2Sc2O5", "space_group": "Pbam", "property": "large polarons", "method": {"name": "r²SCAN, by Fröhlich's model and Feynman's solution of it, from the band masses, the Born charges and the vibrations at Γ", "program": "dft", "known_error": "In our tests on six simple semiconductors and halides, the electrons' coupling lay within 20% of the value that follows from measurements in five (listed by Devreese, arXiv:cond-mat/0004497) and was half of it in CuCl (whose measured phonon we took from memory), and holes, edges of d or f bands and compounds of Pb, Bi or Po weren't tested."}, "notes": ["Masses are in electron masses, at the polar phonons' energy from each band edge, and α is the Fröhlich coupling. The model leaves out short-range forces, which can trap a carrier whatever its α.", "Here k is in the reciprocal vectors of the cell that is given.", "The remaining notes are on the crystal's structure and ground state.", "The gap in r²SCAN is typically 20 to 30% too narrow, by our tests."], "structure": {"cell": {"a": 5.967, "b": 11.808, "c": 3.996}, "sites": [["Ba", "4g", 0.2344, 0.1264, 0], ["Sc", "4h", 0.2364, 0.8674, 0.5], ["O", "2b", 0, 0, 0.5], ["O", "4g", 0.1928, 0.4013, 0], ["O", "4h", 0.0202, 0.742, 0.5]], "relaxed_in": "r²SCAN", "starting_structure": "a calculated one from the Materials Project"}, "values": {"electron_frohlich_coupling": 3.0, "electron_polaron_binding_meV": 191, "electron_polaron_mass_m_e": 2.0, "hole_frohlich_coupling": 7.0, "hole_polaron_binding_meV": null, "hole_polaron_mass_m_e": null, "mean_longitudinal_polar_phonon_meV": 61}, "ground_state": {"method": "r²SCAN", "program": "dft", "energy_above_hull_meV_per_atom": 18, "magnetic_order": "none"}, "notes_on_the_results": {"notes": ["ε∞ is 4.10 and ε₀ is 17.7, and 1/ε∞ − 1/ε₀, as a mean over directions, is 0.187. The longitudinal polar modes that screen most lie between 23 and 88 meV. One mean stands for them only roughly.", "Electrons, at the zone-boundary point k = (0, 0, 0.5): the conductivity mass is 1.1, and α uses ⟨√m⟩² = 1.1. Summed over the polar modes, α is 3.00, and with a mean phonon of 61 meV the length √(ħ/2mω) is 7.5 Å. The polaron is bound by 191 meV, and its mass is 2.0.", "Holes, at the zone-boundary point k = (0.5, 0.5, 0.5): the conductivity mass is 4.2, and α uses ⟨√m⟩² = 5.9, over 2 bands. Summed over the polar modes, α is 7.00, and with a mean phonon of 61 meV the length √(ħ/2mω) is 3.2 Å. The polaron is bound by 495 meV, and its mass is 140. With the band's anisotropy, the coupling is taken to add to the polaron's mass as α = 8.03 would in a round band. The bands' mixing, which is left out, would make the polaron heavier. By direction and band, the masses run from about 2.7 to 24 or more, so one mass stands for them only roughly. The polaron's binding and mass count as no value, since so strongly coupled a carrier may well trap itself and hop, which a large polaron's model doesn't describe."]}, "run_times": {"this_property": ["r²SCAN DFPT Γ-point phonons, permittivity and Born charges with their ground state (18 atoms, 32 k-points, 32-point k-mesh for the density and further k-points of its own for the field's response): 42 s on 16 vCPUs (AMD EPYC).", "r²SCAN single point with band energies, 2 runs (18 atoms, 32 k-points, bands at 56 k-points): 9 s each on 16 vCPUs (AMD EPYC).", "Together these used 16 vCPU-minutes."]}}